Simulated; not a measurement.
{"formula": "CsOH·3H2O", "space_group": "P2_1/c", "property": "point defect", "of": {"defect": "interstitial H"}, "method": {"name": "r²SCAN+rVV10 supercell at one k-point, searched from several starting structures in PBEsol, corrected for its size, and set against HSE06's band edges", "program": "VASP 6.6.1, with our DFT code for the band edges and the permittivity, and pydefect 0.10.1 for the correction", "known_error": "Hydrogen's levels were 0.07 eV from measured ones on average in eight semiconductors, though in wide gaps it came out deep where a shallow state is also seen; formation energies were 0.5 eV off for Schottky and Frenkel pairs, nearly all in halides, and a like calculation of neutral oxygen vacancies was 0.8 eV off."}, "notes": ["Charges from +1 to −1 were calculated, in a supercell of 96 atoms whose images lie 10.4 Å apart. There, at one mean-value k-point, away from Γ, VASP relaxed ten defect structures with PBEsol, and then, with r²SCAN+rVV10, the best at each charge that the defect held. A relaxation stops, often at its first step in the second functional, once it is predicted to gain under 4 meV more in the first or 8 meV in the second, and that gain is counted. One that runs out of steps may have up to 50 meV left. The size correction (after Kumagai and Oba) uses a static permittivity of 6.7 to 7.7 by axis.", "Only its likeliest places were calculated, so a lower one may have been missed. Only the nearest neighbours are listed, so longer bonds may be left out. HSE06 often makes so wide a gap too narrow, by a few tenths of an eV or, in the widest, by over 2 eV, so levels may lie further from one edge or both than is given, and one just inside the true gap may be missed. The edges' error also passes into the formation energies of charged states, and of those with a shallow or localised carrier.", "The remaining notes are on the crystal's structure and ground state.", "The gap in r²SCAN+rVV10 is typically 20 to 30% too narrow, by our tests."], "structure": {"cell": {"a": 8.597, "b": 5.923, "c": 12.125, "beta": 127.78}, "sites": [["Cs", "4e", 0.1822, 0.1578, 0.2428], ["O", "4e", 0.002, 0.7067, 0.0973], ["O", "4e", 0.2696, 0.6281, 0.4361], ["O", "4e", 0.3042, 0.5345, 0.111], ["O", "4e", 0.4957, 0.1831, 0.1369], ["H", "4e", 0.1129, 0.1207, 0.4807], ["H", "4e", 0.1152, 0.6448, 0.1048], ["H", "4e", 0.3013, 0.6491, 0.0518], ["H", "4e", 0.3419, 0.5129, 0.5102], ["H", "4e", 0.3532, 0.6577, 0.4073], ["H", "4e", 0.4294, 0.6295, 0.263], ["H", "4e", 0.4235, 0.1724, 0.6268]], "relaxed_in": "r²SCAN+rVV10", "starting_structure": "a measured one from the Crystallography Open Database"}, "values": {"host_band_gap_eV": 6.51, "stable_charges": [1, -1], "transition_levels": [{"charges": "+1/-1", "above_valence_band_eV": 4.45, "below_conduction_band_eV": 2.06}], "formation_energy_with_fermi_level_at_valence_band_top_eV": {"+1": -2.81, "-1": 6.08}, "formation_energy_with_fermi_level_in_mid_gap_eV": 0.44, "growth_for_these_energies": {"favours_the_defect": "most", "chemical_potentials_from_elements_at_0_K_eV": {"H": -0.71}, "in_equilibrium_with": ["H₂ gas at 1000 K and 1 bar"]}, "opposite_growth": {"chemical_potentials_from_elements_at_0_K_eV": {"H": -1.09}, "in_equilibrium_with": ["O₂ gas at 1000 K and 1 bar", "solid CsOH·2H₂O from the Materials Project"], "adds_to_formation_energy_eV": 0.38}}, "ground_state": {"method": "r²SCAN+rVV10", "program": "our DFT code", "energy_above_hull_meV_per_atom": 0, "magnetic_order": "none"}, "notes_on_the_results": {"notes": ["Aligned by the mean electrostatic potential, HSE06's valence-band top lies 0.78 eV below r²SCAN+rVV10's, and its conduction-band bottom 0.38 eV above r²SCAN+rVV10's, whose gap is 5.35 eV with the supercell's settings. Unless it is said below, a deep level stays put while those edges move, so its depth changes by that edge's shift.", "The level (+1/−1) takes more than one electron at once (negative U), and there the charge 0 lies 1.94 eV higher by a hydrogen-like estimate.", "At a charge of +1, it has 1 O at 0.99 Å, and one O atom has moved 0.9 Å towards it. At a charge of −1, it has 1 H at 0.75 Å, and one H atom has moved 1.5 Å towards it.", "H₂ and O₂ are taken as no richer than at 1000 K and 1 bar, and all else is at 0 K. Steam and hydrogen's other gaseous compounds are counted only as solids at 0 K, so in a crystal that hydrogen reduces easily the true formation energy is higher. With the Fermi level less than 2.81 eV above the valence-band top, or less than 0.43 eV below the conduction-band bottom, its energy is below zero, so it would form until it had pushed the Fermi level back.", "The remaining notes are on the crystal's structure and ground state.", "Its volume ends 6% smaller than in the measured structure from which it began. The calculation leaves out thermal and zero-point expansion."]}, "run_times": {"this_property": ["Our DFT code, r²SCAN single point, 2 runs (48 atoms): 7 s (24 k-points) and 13 s (80 k-points) on 16 vCPUs (AMD EPYC).", "Our DFT code, r²SCAN single point with band energies, 2 runs (48 atoms, 24 k-points): 8 s (bands at 21 k-points) and 16 s (bands at 72 k-points) on 16 vCPUs (AMD EPYC).", "Our DFT code, HSE06 single point with band energies (48 atoms, 12 k-points, bands at 2 k-points): 1.9 min on 16 vCPUs (AMD EPYC).", "Our DFT code, r²SCAN single point with band energies (48 atoms, 48 k-points, bands at 4 k-points): 9 s on 16 vCPUs (AMD EPYC).", "Our DFT code, r²SCAN DFPT Γ-point phonons, permittivity and Born charges with their ground state (48 atoms, 24 k-points, further k-points of its own for the field's response): 74 s on 16 vCPUs (AMD EPYC).", "pydefect, finite-size charge corrections, 10 runs: 2 to 3 s each on 4 vCPUs (AMD EPYC), summing to 25 s.", "Its runs, timed or not, include those on the perfect crystal, and any on an element, but not those behind its hull of competing phases."]}}